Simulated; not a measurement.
{"formula": "AgPbAsO4", "space_group": "P-1", "property": "orbital make-up of the electronic states", "method": {"name": "r²SCAN, with Löwdin's projections of the states", "program": "our DFT code", "known_error": "In our tests on 61 crystals, our DFT code and VASP agreed within 0.05 eV on a centre and 1 point on a share nine times in ten, but another choice of orbitals often changes a share by 10 to 60% of itself, and typically moves a centre by 0.1 eV, or by 0.3 for an early metal's d and 0.7 for a metal's p."}, "notes": ["Our DFT code projects the states on free atoms' orbitals, made orthogonal by Löwdin's method, and our own script averages over energy, so counts and shares are approximate.", "A shell's centre is the mean energy of the middle 80% of its filled states, over all its element's atoms, and its marks are the means around their 10% and 90% points. Its count includes its share of the bonds, so a formally empty shell has one too.", "What a shell has below the lowest energy that is counted, as in the 2s bands of N, O and F, is left out, so its count can be short.", "Energies are from the valence-band top, and states are counted down to −12 eV, or −17 for Pb 6s and As 4s. A shell may have gaps between its marks, so its centre is a mean and needn't be a level. Weight in a distant band can pull a mark far out, and the centre too.", "The shares of the highest filled and the lowest empty state are means over any states that are degenerate with them. Those within 0.3 eV can differ, since a flatter band nearby can outweigh that state.", "The rest of the states lies in shells that aren't named, such as most elements' outer s, or in no orbital, as between the atoms. At the lowest empty state it is so large that the named shells are a poor description. Most metals' empty p shells aren't projected on, so their neighbours' counts and shares take in part of that weight.", "These states are calculated without spin–orbit coupling, which would split Pb 6p.", "The remaining notes are on the crystal's structure and ground state.", "r²SCAN puts Cu's and Ag's filled d levels too high, so such a compound's gap is typically 0.8 to 1.5 eV too narrow, and can close.", "With spin–orbit coupling a gap in r²SCAN is usually too narrow, so it needn't be nearer the real one than the gap without."], "structure": {"cell": {"a": 4.852, "b": 5.839, "c": 7.992, "alpha": 92.18, "beta": 106.69, "gamma": 95.38}, "sites": [["Ag", "2i", 0.1699, 0.3021, 0.4948], ["Pb", "2i", 0.0922, 0.7646, 0.1734], ["As", "2i", 0.4123, 0.7304, 0.8113], ["O", "2i", 0.2165, 0.602, 0.9341], ["O", "2i", 0.211, 0.9082, 0.6746], ["O", "2i", 0.2822, 0.1145, 0.062], ["O", "2i", 0.4937, 0.4797, 0.309]], "relaxed_in": "r²SCAN", "starting_structure": "a calculated one from the Open Quantum Materials Database"}, "values": {"filled_shells": {"Ag 4d": {"electrons_per_atom": 9.8, "centre_eV": -2.36, "lower_mark_eV": -3.9, "upper_mark_eV": -1.0}, "Pb 6s": {"electrons_per_atom": 1.8, "centre_eV": -5.82, "lower_mark_eV": -8.5, "upper_mark_eV": -1.1}, "Pb 6p": {"electrons_per_atom": 1.0, "centre_eV": -3.74, "lower_mark_eV": -6.5, "upper_mark_eV": -1.4}, "As 4s": {"electrons_per_atom": 0.5, "centre_eV": -9.27, "lower_mark_eV": -9.9, "upper_mark_eV": -7.3}, "As 4p": {"electrons_per_atom": 1.2, "centre_eV": -5.51, "lower_mark_eV": -6.7, "upper_mark_eV": -3.3}, "O 2p": {"electrons_per_atom": 5.0, "centre_eV": -3.37, "lower_mark_eV": -6.8, "upper_mark_eV": -1.3}}, "shares_within_0.3_eV_of_the_valence_band_top_percent": {"Ag 4d": 47, "O 2p": 42, "Pb 6s": 2, "Pb 6p": 1, "the rest": 7}, "shares_within_0.3_eV_of_the_conduction_band_bottom_percent": {"Pb 6p": 33, "O 2p": 16, "Ag 4d": 6, "As 4s": 4, "Pb 6s": 2, "As 4p": 1, "the rest": 37}, "shares_of_the_highest_filled_state_percent": {"O 2p": 46, "Ag 4d": 46, "Pb 6s": 2, "the rest": 6}, "shares_of_the_lowest_empty_state_percent": {"Pb 6p": 29, "O 2p": 16, "Ag 4d": 8, "As 4s": 4, "As 4p": 1, "the rest": 43}}, "ground_state": {"method": "r²SCAN", "program": "our DFT code", "energy_above_hull_meV_per_atom": 0, "magnetic_order": "none"}, "run_times": {"this_property": ["Our DFT code, r²SCAN single point with density of states (14 atoms, 120 k-points, 960-point k-mesh for the density of states): 26 s on 16 vCPUs (AMD EPYC)."]}}